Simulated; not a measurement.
{"formula": "Cs2RbAs2Cl9", "space_group": "P-3m1", "property": "lattice thermal conductivity", "of": {"temperature_K": 300}, "method": {"name": "the phonons' Boltzmann equation with three-phonon, four-phonon and isotope scattering, and wave-like tunnelling between branches, on forces from r²SCAN+rVV10", "program": "The DFT code, phono3py 4.13 and FourPhonon 1.3, with our own scripts for the force constants", "known_error": "In our tests near 300 K, some in PBEsol, crystals that were too anharmonic for this method or had imaginary modes came out at 0.3 to 4 times the measured value."}, "notes": ["Cs and Rb are ordered here on sites with like surroundings, over which a real sample may mix them at random. The conductivity is the ordered model's. Scattering by disorder is left out, so the disordered alloy's may be several times lower, above all where it mixes unlike masses.", "An element's sites are numbered in the order in which the structure lists them.", "Wavevectors q are in the reciprocal axes of the conventional cell.", "The remaining notes are on the crystal's structure and ground state.", "The gap of a halide in r²SCAN+rVV10 is typically 25 to 35% too narrow, by our tests."], "caution": "Some of these results are doubtful; see the notes after them.", "structure": {"cell": {"a": 7.238, "c": 8.927}, "sites": [["Cs", "2d", "1/3", "2/3", 0.3266], ["Rb", "1a", 0, 0, 0], ["As", "2d", "1/3", "2/3", 0.8136], ["Cl", "3e", 0.5, 0, 0], ["Cl", "6i", 0.1757, 0.8243, 0.6722]], "relaxed_in": "r²SCAN+rVV10", "starting_structure": "a calculated one, made by putting other elements into a structure from the Materials Project or the Crystallography Open Database and relaxing it with the learned potential PET-OMat"}, "values": {"conductivity_W_per_m_K": null}, "ground_state": {"method": "r²SCAN+rVV10", "program": "dft", "energy_above_hull_meV_per_atom": 3, "magnetic_order": "none"}, "notes_on_the_results": {"notes": ["The conductivity isn't settled, since at 300 K the calculated widths of its phonons are on average 10.1% of their frequencies, and we trust this perturbation theory only up to 8%. Without four-phonon scattering, whose calculated rates are unsure once they are so high, the mean width would be 6.6%. The fitted force constants give no imaginary phonon.", "The solution itself came to 0.45 W/(m K), as a mean over directions. That and the figures below may be far off, and count as no values. In our tests, crystals that were too anharmonic mostly came out at 0.4 to 0.9 times their measured conductivities, but CuI at 4 times. The force constants were fitted to the forces in 86 randomly displaced supercells, with Born charges found by perturbation theory with r²SCAN.", "By direction, the solution came to 0.45 W/(m K) in the plane of a and b, and 0.44 along c.", "The heat capacity is 1.38 MJ/(m³ K). In displacements as large as classical thermal motion's, the cubic forces are 25% of the harmonic ones. The strongest bonds set that figure, which says little of a loosely held atom. Over all the modes, most of which carry little heat, the phonons' widths are on average 10.1% of their frequencies, and would be 6.6% without four-phonon scattering. Four-phonon collisions make 20% of the scattering of those that carry the heat.", "Half of the heat is carried by phonons below 29 cm⁻¹, and nine tenths below 201, in a spectrum that reaches 317. Half is carried by free paths of over 4.7 nm, in modes that hold 1.1% of the heat capacity. Half is carried by phonons that are faster than 1.5 km/s, and half by those that live longer than 2.9 ps. These medians follow whichever modes still carry the heat, so more scattering can raise them.", "By frequency, in steps of 50 cm⁻¹ from zero, the shares of the heat are 68, 11, 4, 7, 4 and 5%, with 1% above 300. By branch, counted from the lowest at each wavevector, the first 6 carry 20, 23, 22, 1, 0 and 1%, and the other 36 together 33%.", "These are the 8 modes with the largest shares of the heat on this mesh of 567 wavevectors, each with its number of equivalent wavevectors, its frequency, speed and lifetime, and their joint share: branch 3 at q = (1/9, 0, 0), ×6, 18 cm⁻¹, 3.0 km/s, 8.9 ps, 6.0%; branch 1 at q = (1/9, 0, 0), ×6, 10 cm⁻¹, 1.6 km/s, 23 ps, 4.8%; branch 3 at q = (0, 1/9, 1/7), ×6, 24 cm⁻¹, 2.9 km/s, 7.1 ps, 3.9%; branch 3 at q = (1/9, 0, 1/7), ×6, 24 cm⁻¹, 2.8 km/s, 6.3 ps, 3.2%; branch 3 at q = (0, 0, 1/7), ×2, 18 cm⁻¹, 3.3 km/s, 10 ps, 2.7%; branch 2 at q = (1/9, 0, 0), ×6, 10 cm⁻¹, 1.6 km/s, 12 ps, 2.4%; branch 3 at q = (1/9, 1/9, 1/7), ×12, 33 cm⁻¹, 2.4 km/s, 2.9 ps, 1.8%; branch 2 at q = (1/9, 0, 1/7), ×6, 15 cm⁻¹, 1.9 km/s, 8.1 ps, 1.8%. The modes nearest Γ also stand for the longer waves that the mesh misses, so their shares, and those of the lowest frequencies, depend on the mesh. The four-phonon rates are sampled at random, so the lifetime and share of a mode that is scattered mostly that way can be far off.", "It would be 18% higher without four-phonon scattering, the same with one isotope of each element, and the same by relaxation times. Tunnelling between modes gives 42% of it, or 0.19 W/(m K), which is left out of the shares of the heat above. Our own correction for the longest sound waves, which phono3py's mesh samples poorly, gives 8% of the conductivity. In grains of 100 nm, whose walls scatter every phonon, it is 0.42 W/(m K), or 93% as much. That includes 0.19 W/(m K) of tunnelling, which was calculated again with the walls' scattering added to the modes' widths. Of the heat in those grains, tunnelling aside, half is carried below 32 cm⁻¹ and nine tenths below 207, and the lowest three branches carry 62%. With tunnelling, the conductivity within such a grain is 0.43 W/(m K) along a, 0.43 along b and 0.41 along c. Tunnelling isn't calculated again for the mean values without four-phonon scattering and with one isotope of each element, but is held at 0.19 W/(m K).", "By the fitted force constants, the lowest optical mode at Γ is 42 cm⁻¹, moving the atoms mostly along c, with 87% of its kinetic energy on Rb; and the lowest mode of the waves that double the cell, at A, is 21 cm⁻¹, moving the atoms mostly perpendicular to c, with 35% of its kinetic energy on Cl (20% on Cl1 and 15% on Cl2), 27% on Cs, 20% on As and 18% on Rb. Under 40 cm⁻¹ the fit can be off by tens of cm⁻¹, and can hide a weak instability. A mode can be low because its atoms are heavy, so these shares needn't show which atom is held most loosely.", "At 300 K its phonons are strongly damped. Heat then also shifts their frequencies, which is left out, and can change the value by a third or more.", "A separate calculation of its harmonic spectrum, by frozen waves, found no imaginary mode at its own wavevectors."]}, "run_times": {"this_property": ["Drawing of randomly displaced supercells: 1 s on 4 vCPUs (Intel Xeon).", "r²SCAN+rVV10 single point, 86 runs: from 4 s (56 atoms, 2 k-points) to 27 s (70 atoms, 4 k-points) on 16 vCPUs, summing to 16 min.", "r²SCAN+rVV10 single point, 4 runs (42 atoms, 2 k-points): 21 to 22 s each on 4 vCPUs (Intel Xeon), summing to 85 s.", "r²SCAN DFPT permittivity and Born charges with their ground state (14 atoms, 36 k-points, further k-points of its own for the field's response): 26 s on 16 vCPUs (Intel Xeon).", "phono3py and FourPhonon, phonon Boltzmann transport with three-phonon scattering and randomly sampled four-phonon processes, after a fit of force constants to given forces (14 atoms, 567 three-phonon q-points): 3.8 min on 16 vCPUs (Intel Xeon).", "Together these used 5.4 vCPU-hours."]}}